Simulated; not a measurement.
{"formula": "Na2PrDyO4", "space_group": "I-4m2", "property": "band gap", "method": {"name": "HSE06, without phonons or spin–orbit coupling", "program": "our DFT code", "known_error": "In our tests on crystals other than halides to which it gave 4 to 6 eV, HSE06 missed 14 measured band gaps by 0.4 eV on average, nearly always too narrow, and 28 edges of absorption by as much, either way."}, "notes": ["Real 4f levels can lie within the gap, and absorb light below it.", "Coordinates of k are in the reciprocal axes of the conventional cell.", "The remaining notes are on the crystal's structure and ground state.", "Pr and Dy are calculated as trivalent, with their 4f electrons held in the core, so those moments and levels are left out. Their PAW files are pslibrary's, regenerated with an added f projector that was set by agreement with VASP.", "Pr's filled 4f level can really lie above the anions' bands, and narrow the gap greatly. Pr₂O₃'s measured optical gap is 3.9 eV (quoted by Boust et al., arXiv:2110.00400), while in our test HSE06 gave 5.3 with Pr's 4f shell frozen."], "structure": {"cell": {"a": 4.682, "c": 10.729}, "sites": [["Na", "2a", 0, 0, 0], ["Na", "2c", 0, 0.5, 0.25], ["Pr", "2b", 0, 0, 0.5], ["Dy", "2d", 0, 0.5, 0.75], ["O", "4e", 0, 0, 0.2708], ["O", "4f", 0, 0.5, 0.539]], "relaxed_in": "r²SCAN", "starting_structure": "a calculated one from the Open Quantum Materials Database"}, "values": {"band_gap_eV": 5.14, "gap_type": "indirect", "valence_top_at": "zone-boundary point k = (0, 0, 1)", "conduction_bottom_at": "Γ", "least_direct_gap_eV": 5.22, "least_direct_gap_at": "Γ"}, "ground_state": {"method": "r²SCAN", "program": "our DFT code", "energy_above_hull_meV_per_atom": 12, "band_gap_eV": 4.26, "magnetic_order_without_4f_moments": "none"}, "run_times": {"this_property": ["Our DFT code, HSE06 single point with band energies (8 atoms, 75 k-points, bands at 4 k-points): 44 s on 16 vCPUs (AMD EPYC)."]}}